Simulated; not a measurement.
{"series": "Ions by the loss of X from GeI2X2, in the gas", "what_changes": "the ligand X", "about": "These values are gathered from the members' own records, and the series may have further members that aren't given here. A pair of members is compared in the methods that have both. The methods disagree on it if two put it in opposite orders, each by more than any stated margin, and it's otherwise too close to tell if one is within that margin. Signs are counted likewise. A percentage is null where the mean size is within the margin. Agreement between methods doesn't show that they're right.", "quantities": [{"quantity": "the threshold at 0 K of dissociative attachment, with the electron on what is lost, in eV", "methods_and_checks": ["A threshold is the least energy that an electron has to bring for the parts at rest, with no barrier or resonance calculated, and a negative one means that the step gives out energy. Single points in PySCF, in a triple-zeta basis with diffuse functions (quadruple zeta for CCSD(T)), on ωB97X-D3(BJ) structures, with a shared spin–orbit shift and, unless the value is vertical, zero-point energy. A member may never have been made. Each ion has the lowest form that any start reached. Other isomers weren't searched for, and may lie lower. Thresholds of attachment aren't checked against measurements."], "members": [{"member": "e⁻ + GeH2I2 → GeHI2 + H⁻ (X = H)", "ωB97M-V": 2.44, "PBE0-D3(BJ)": 2.49, "r²SCAN-D4": 2.38, "B2GP-PLYP-D3(BJ)": 2.63, "CCSD(T)": 2.55}, {"member": "e⁻ + GeMe2I2 → GeMeI2 + CH3⁻ (X = Me)", "ωB97M-V": 3.14, "PBE0-D3(BJ)": 3.16, "r²SCAN-D4": 3.01, "B2GP-PLYP-D3(BJ)": 3.2, "CCSD(T)": 3.18}, {"member": "e⁻ + GeF2I2 → GeFI2 + F⁻ (X = F)", "ωB97M-V": 1.58, "PBE0-D3(BJ)": 1.54, "r²SCAN-D4": 1.56, "B2GP-PLYP-D3(BJ)": 1.58, "CCSD(T)": 1.71}, {"member": "e⁻ + GeCl2I2 → GeClI2 + Cl⁻ (X = Cl)", "ωB97M-V": -0.01, "PBE0-D3(BJ)": -0.01, "r²SCAN-D4": -0.1, "B2GP-PLYP-D3(BJ)": 0.04, "CCSD(T)": 0.08}, {"member": "e⁻ + GeBr2I2 → GeBrI2 + Br⁻ (X = Br)", "ωB97M-V": -0.35, "PBE0-D3(BJ)": -0.33, "r²SCAN-D4": -0.44, "B2GP-PLYP-D3(BJ)": -0.26, "CCSD(T)": -0.29}], "agreement": {"margin": 0.05, "all methods": {"on_each_member's_sign": {"agree": 4, "disagree": 1}, "on_each_pair's_order": {"agree": 10, "disagree": 0}}, "PBE0-D3(BJ) against ωB97M-V": {"on_each_member's_sign": {"agree": 4, "disagree": 0, "too_close_to_tell": 1}, "on_each_pair's_order": {"agree": 10, "disagree": 0}, "mean_difference": 0.01, "mean_absolute_difference_as_percent_of_the_mean_size": 1.7, "mean_absolute_difference_in_changes_between_members_as_percent_of_their_mean_size": 2.1}, "r²SCAN-D4 against ωB97M-V": {"on_each_member's_sign": {"agree": 4, "disagree": 0, "too_close_to_tell": 1}, "on_each_pair's_order": {"agree": 10, "disagree": 0}, "mean_difference": -0.078, "mean_absolute_difference_as_percent_of_the_mean_size": 5.2, "mean_absolute_difference_in_changes_between_members_as_percent_of_their_mean_size": 2.7}, "B2GP-PLYP-D3(BJ) against ωB97M-V": {"on_each_member's_sign": {"agree": 4, "disagree": 0, "too_close_to_tell": 1}, "on_each_pair's_order": {"agree": 10, "disagree": 0}, "mean_difference": 0.078, "mean_absolute_difference_as_percent_of_the_mean_size": 5.2, "mean_absolute_difference_in_changes_between_members_as_percent_of_their_mean_size": 4.5}, "CCSD(T) against ωB97M-V": {"on_each_member's_sign": {"agree": 4, "disagree": 0, "too_close_to_tell": 1}, "on_each_pair's_order": {"agree": 10, "disagree": 0}, "mean_difference": 0.086, "mean_absolute_difference_as_percent_of_the_mean_size": 5.7, "mean_absolute_difference_in_changes_between_members_as_percent_of_their_mean_size": 2.4}}}, {"quantity": "the threshold at 0 K of dissociative ionisation, in eV", "methods_and_checks": ["A threshold is the least energy that an electron has to bring for the parts at rest, with no barrier or resonance calculated, and a negative one means that the step gives out energy. Single points in PySCF, in a triple-zeta basis with diffuse functions (quadruple zeta for CCSD(T)), on ωB97X-D3(BJ) structures, with a shared spin–orbit shift and, unless the value is vertical, zero-point energy. A member may never have been made. Each ion has the lowest form that any start reached. Other isomers weren't searched for, and may lie lower. The check that follows covers only the members that are marked as within it. On 16 measured thresholds of dissociative ionisation (of halomethanes, three hydrides and three carbonyls), ωB97M-V is off by a mean of 0.25 eV (2.1%), which passes the limit of 3% that was set beforehand, as do its trends."], "members": [{"member": "e⁻ + GeH2I2 → GeHI2⁺ + H + 2 e⁻ (X = H)", "ωB97M-V": 10.83, "PBE0-D3(BJ)": 10.69, "r²SCAN-D4": 10.73, "B2GP-PLYP-D3(BJ)": 10.66, "CCSD(T)": 10.82}, {"member": "e⁻ + GeMe2I2 → GeMeI2⁺ + CH3 + 2 e⁻ (X = Me)", "ωB97M-V": 10.42, "PBE0-D3(BJ)": 10.29, "r²SCAN-D4": 10.14, "B2GP-PLYP-D3(BJ)": 10.28, "CCSD(T)": 10.4}, {"member": "e⁻ + GeF2I2 → GeFI2⁺ + F + 2 e⁻ (X = F)", "ωB97M-V": 13.03, "PBE0-D3(BJ)": 12.87, "r²SCAN-D4": 13.01, "B2GP-PLYP-D3(BJ)": 12.94, "CCSD(T)": 13.06}, {"member": "e⁻ + GeCl2I2 → GeClI2⁺ + Cl + 2 e⁻ (X = Cl)", "ωB97M-V": 11.46, "PBE0-D3(BJ)": 11.39, "r²SCAN-D4": 11.4, "B2GP-PLYP-D3(BJ)": 11.33, "CCSD(T)": 11.39}, {"member": "e⁻ + GeBr2I2 → GeBrI2⁺ + Br + 2 e⁻ (X = Br)", "ωB97M-V": 10.68, "PBE0-D3(BJ)": 10.71, "r²SCAN-D4": 10.71, "B2GP-PLYP-D3(BJ)": 10.65, "CCSD(T)": 10.66}], "agreement": {"margin": 0.05, "all methods": {"on_each_member's_sign": {"agree": 5, "disagree": 0}, "on_each_pair's_order": {"agree": 9, "disagree": 0, "too_close_to_tell": 1}}, "PBE0-D3(BJ) against ωB97M-V": {"on_each_member's_sign": {"agree": 5, "disagree": 0}, "on_each_pair's_order": {"agree": 9, "disagree": 0, "too_close_to_tell": 1}, "mean_difference": -0.094, "mean_absolute_difference_as_percent_of_the_mean_size": 0.9, "mean_absolute_difference_in_changes_between_members_as_percent_of_their_mean_size": 7.5}, "r²SCAN-D4 against ωB97M-V": {"on_each_member's_sign": {"agree": 5, "disagree": 0}, "on_each_pair's_order": {"agree": 9, "disagree": 0, "too_close_to_tell": 1}, "mean_difference": -0.086, "mean_absolute_difference_as_percent_of_the_mean_size": 0.9, "mean_absolute_difference_in_changes_between_members_as_percent_of_their_mean_size": 11.7}, "B2GP-PLYP-D3(BJ) against ωB97M-V": {"on_each_member's_sign": {"agree": 5, "disagree": 0}, "on_each_pair's_order": {"agree": 9, "disagree": 0, "too_close_to_tell": 1}, "mean_difference": -0.112, "mean_absolute_difference_as_percent_of_the_mean_size": 1.0, "mean_absolute_difference_in_changes_between_members_as_percent_of_their_mean_size": 5.5}, "CCSD(T) against ωB97M-V": {"on_each_member's_sign": {"agree": 5, "disagree": 0}, "on_each_pair's_order": {"agree": 10, "disagree": 0}, "mean_difference": -0.018, "mean_absolute_difference_as_percent_of_the_mean_size": 0.3, "mean_absolute_difference_in_changes_between_members_as_percent_of_their_mean_size": 3.5}}}, {"quantity": "the threshold at 0 K of dissociative attachment, with the electron on what remains, in eV", "methods_and_checks": ["A threshold is the least energy that an electron has to bring for the parts at rest, with no barrier or resonance calculated, and a negative one means that the step gives out energy. Single points in PySCF, in a triple-zeta basis with diffuse functions (quadruple zeta for CCSD(T)), on ωB97X-D3(BJ) structures, with a shared spin–orbit shift and, unless the value is vertical, zero-point energy. A member may never have been made. Each ion has the lowest form that any start reached. Other isomers weren't searched for, and may lie lower. Thresholds of attachment aren't checked against measurements."], "members": [{"member": "e⁻ + GeH2I2 → GeHI2⁻ + H (X = H)", "ωB97M-V": -0.07, "PBE0-D3(BJ)": -0.06, "r²SCAN-D4": -0.04, "B2GP-PLYP-D3(BJ)": -0.01, "CCSD(T)": 0.03}, {"member": "e⁻ + GeMe2I2 → GeMeI2⁻ + CH3 (X = Me)", "ωB97M-V": 0.07, "PBE0-D3(BJ)": 0.11, "r²SCAN-D4": -0.06, "B2GP-PLYP-D3(BJ)": 0.14, "CCSD(T)": 0.12}, {"member": "e⁻ + GeF2I2 → GeFI2⁻ + F (X = F)", "ωB97M-V": 1.09, "PBE0-D3(BJ)": 1.07, "r²SCAN-D4": 1.19, "B2GP-PLYP-D3(BJ)": 1.22, "CCSD(T)": 1.27}, {"member": "e⁻ + GeCl2I2 → GeClI2⁻ + Cl (X = Cl)", "ωB97M-V": -0.25, "PBE0-D3(BJ)": -0.18, "r²SCAN-D4": -0.19, "B2GP-PLYP-D3(BJ)": -0.18, "CCSD(T)": -0.19}, {"member": "e⁻ + GeBr2I2 → GeBrI2⁻ + Br (X = Br)", "ωB97M-V": -0.94, "PBE0-D3(BJ)": -0.76, "r²SCAN-D4": -0.77, "B2GP-PLYP-D3(BJ)": -0.75, "CCSD(T)": -0.83}], "agreement": {"margin": 0.05, "all methods": {"on_each_member's_sign": {"agree": 3, "disagree": 1, "too_close_to_tell": 1}, "on_each_pair's_order": {"agree": 9, "disagree": 0, "too_close_to_tell": 1}}, "PBE0-D3(BJ) against ωB97M-V": {"on_each_member's_sign": {"agree": 5, "disagree": 0}, "on_each_pair's_order": {"agree": 10, "disagree": 0}, "mean_difference": 0.056, "mean_absolute_difference_as_percent_of_the_mean_size": 13.2, "mean_absolute_difference_in_changes_between_members_as_percent_of_their_mean_size": 10.5}, "r²SCAN-D4 against ωB97M-V": {"on_each_member's_sign": {"agree": 3, "disagree": 1, "too_close_to_tell": 1}, "on_each_pair's_order": {"agree": 9, "disagree": 0, "too_close_to_tell": 1}, "mean_difference": 0.046, "mean_absolute_difference_as_percent_of_the_mean_size": 20.2, "mean_absolute_difference_in_changes_between_members_as_percent_of_their_mean_size": 15.3}, "B2GP-PLYP-D3(BJ) against ωB97M-V": {"on_each_member's_sign": {"agree": 4, "disagree": 0, "too_close_to_tell": 1}, "on_each_pair's_order": {"agree": 10, "disagree": 0}, "mean_difference": 0.104, "mean_absolute_difference_as_percent_of_the_mean_size": 21.5, "mean_absolute_difference_in_changes_between_members_as_percent_of_their_mean_size": 7.3}, "CCSD(T) against ωB97M-V": {"on_each_member's_sign": {"agree": 4, "disagree": 0, "too_close_to_tell": 1}, "on_each_pair's_order": {"agree": 10, "disagree": 0}, "mean_difference": 0.1, "mean_absolute_difference_as_percent_of_the_mean_size": 20.7, "mean_absolute_difference_in_changes_between_members_as_percent_of_their_mean_size": 7.1}}}]}